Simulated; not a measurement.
{"formula": "KSb", "space_group": "P2_1/c", "property": "a U for most anions' p and metals' d shells, and the gap", "method": {"name": "ACBN0, starting from the crystal as relaxed in r²SCAN+rVV10", "program": "Octopus 16.4; Quantum ESPRESSO 7.5", "run_in": "PBEsol+U by ACBN0", "as_run": ["Octopus calculated a U, less its J, for each shell below, from its own orbitals and occupations by ACBN0, self-consistently in PBEsol, without spin or spin–orbit coupling and with no atom moved."], "by_quantity": ["band gap: PBEsol with ACBN0's U's; with no U on a p shell"], "in_general": "ACBN0 gives most anions' p shells and most metals' filled or filling d shells a U, from their Hartree–Fock energy, self-consistently in PBEsol without spin–orbit coupling. Its orbitals aren't orthogonalised, which can change gaps by 1 eV. A magnet starts from its ground state's order, and its orbitals' states aren't searched. On 67 crystals, four magnetic, our tests missed measured gaps by 0.5 eV on average, and by up to 2.4. Octopus calculates the U's and the bands, and Quantum ESPRESSO checks the gap with the same U's. Our own scripts read the gaps from them."}, "notes": ["Octopus calculated a U, less its J, for each shell below, from its own orbitals and occupations by ACBN0, self-consistently in PBEsol, without spin or spin–orbit coupling and with no atom moved.", "The band edges were sought on the k-mesh, and at the ground state's own edges and nearest valleys.", "No p shell gets a U in this crystal, so a gap between s and p bands stays about as narrow as in plain PBEsol."], "structure": {"cell": {"a": 7.149, "b": 6.932, "c": 13.352, "beta": 115.02}, "sites": [["K", "4e", 0.2205, 0.0992, 0.3313], ["K", "4e", 0.2403, 0.6675, 0.5325], ["Sb", "4e", 0.3175, 0.1677, 0.6217], ["Sb", "4e", 0.3207, 0.5995, 0.2869]], "relaxed_in": "r²SCAN+rVV10", "starting_structure": "a measured one from the Crystallography Open Database"}, "values": {"band_gap_by_ACBN0_in_eV": "0.66 (with no U on a p shell)", "mean_U_of_the_most_electronegative_anion's_p_shell_by_ACBN0_in_eV": null}, "notes_on_the_results": {"notes": ["Hubbard U: Sb1 4d 18.31 and Sb2 4d 18.26 eV. No other shell gets one. A state counts towards a U by its share on that shell, so the U is smaller, often by half, where the shell's band mixes with another.", "Band gap: those U's give 0.66 eV (Quantum ESPRESSO, which checks it, gives 0.66 eV). It is indirect, and the least direct one is 0.69 eV. In plain PBEsol, on the same structure, the gap is 0.67 eV."]}, "run_times": {"this_calculation": ["Octopus, PBEsol ACBN0 self-consistent DFT+U ground state with a second run without U (16 atoms, 2×2×2 k-mesh, 42×42×72 real-space grid): 53 min on 16 vCPUs (AMD EPYC)."]}}